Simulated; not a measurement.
{"formula": "In3VO7", "space_group": "Cmcm", "property": "Seebeck coefficient against doping and temperature", "of": {"carriers": "electrons"}, "method": {"name": "Boltzmann equation at a constant relaxation time, on HSE06's bands with spin–orbit coupling, as our own script fitted them to its levels and r²SCAN's", "program": "The DFT code and BoltzTraP2 26.3.1", "known_error": "In our only tests with gaps over 1 eV in r²SCAN, on three oxides and TiCoSb, whose gaps reach 2.2 eV, it fell short of all 14 measured coefficients, typically by a third."}, "notes": ["BoltzTraP2 interpolated the bands from 192 k-points that symmetry leaves distinct, and misses further points near the edges by about 3 meV.", "Each mass is that of one parabolic band with as many electrons and the same conductivity or Seebeck coefficient.", "The values without an axis are for grains of all orientations side by side.", "While one sign of carrier conducts, the coefficient depends on how the relaxation time changes with energy, and not on its length. The second set of values has scattering in proportion to the density of states, which in doped crystals missed measurements by more, nearly always falling short, and sometimes had the wrong sign.", "Doping only moves the Fermi level in the static crystal's bands, which is crude at 10²¹ per cm³. Phonon drag and polarons are left out, and whether the crystal can be so doped or so heated isn't calculated.", "The remaining notes are on the crystal's structure and ground state.", "The gap in r²SCAN is typically 20 to 30% too narrow, by our tests."], "caution": "Some of these results are doubtful; see the notes after them.", "structure": {"cell": {"a": 10.263, "b": 7.384, "c": 6.953}, "sites": [["In", "4c", 0, 0.4403, 0.25], ["In", "8d", 0.25, 0.25, 0], ["V", "4c", 0, 0.9779, 0.25], ["O", "4a", 0, 0, 0], ["O", "8e", 0.3652, 0, 0], ["O", "8g", 0.1268, 0.1952, 0.25], ["O", "8g", 0.1326, 0.8257, 0.25]], "relaxed_in": "r²SCAN", "starting_structure": "a calculated one from the Alexandria database"}, "values": {"net_doping_per_cm3": [1e+18, 1e+19, 1e+20, 1e+21], "seebeck_coefficient_microvolt_per_K": {"300 K": [-588, -393, -217, -77], "600 K": [-704, -506, -312, -136], "900 K": [-759, -560, -364, -177]}, "seebeck_coefficient_with_scattering_by_density_of_states_microvolt_per_K": {"300 K": [-477, -282, -116, -52], "600 K": [-615, -418, -232, -97], "900 K": [-692, -495, -302, -139]}, "seebeck_coefficient_by_axis_microvolt_per_K": {"a": {"300 K": [-588, -393, -218, -65], "600 K": [-690, -492, -296, -112], "900 K": [-729, -531, -333, -138]}, "b": {"300 K": [-585, -390, -217, -71], "600 K": [-695, -497, -302, -120], "900 K": [-737, -539, -341, -148]}, "c": {"300 K": [-589, -393, -217, -83], "600 K": [-710, -512, -318, -146], "900 K": [-771, -573, -376, -191]}}, "conductivity_over_relaxation_time_1e18_per_ohm_m_s": {"300 K": [0.021, 0.21, 1.9, 16], "600 K": [0.017, 0.17, 1.7, 15], "900 K": [0.016, 0.16, 1.5, 15]}, "conductivity_over_relaxation_time_by_axis_1e18_per_ohm_m_s": {"a": {"300 K": [0.015, 0.15, 1.4, 11], "600 K": [0.012, 0.12, 1.1, 9.4], "900 K": [0.0095, 0.095, 0.93, 8.0]}, "b": {"300 K": [0.0079, 0.078, 0.72, 5.8], "600 K": [0.0062, 0.062, 0.61, 5.3], "900 K": [0.0053, 0.053, 0.52, 4.6]}, "c": {"300 K": [0.04, 0.4, 3.7, 31], "600 K": [0.034, 0.34, 3.3, 31], "900 K": [0.032, 0.32, 3.2, 31]}}, "fermi_level_above_the_conduction_band_bottom_eV": {"300 K": [-0.1, -0.04, 0.03, 0.14], "600 K": [-0.28, -0.16, -0.04, 0.12], "900 K": [-0.48, -0.3, -0.12, 0.09]}, "conductivity_mass_in_electron_masses": {"300 K": [1.4, 1.4, 1.5, 1.8], "600 K": [1.6, 1.6, 1.7, 1.9], "900 K": [1.8, 1.8, 1.8, 1.9]}, "seebeck_mass_in_electron_masses": {"300 K": [2.1, 2.1, 2.4, 2.7], "600 K": [2.5, 2.6, 2.6, 2.7], "900 K": [2.6, 2.6, 2.6, 2.6]}, "highest_power_factor_over_relaxation_time_1e10_W_per_m_K2_s": {"300 K": 12, "600 K": 28, "900 K": 46}, "doping_at_that_power_factor_per_cm3": {"300 K": 4e+20, "600 K": 8e+20, "900 K": 1e+21}, "seebeck_coefficient_at_that_power_factor_microvolt_per_K": {"300 K": -135, "600 K": -149, "900 K": -177}, "gap_of_these_bands_eV": 2.66}, "ground_state": {"method": "r²SCAN", "program": "dft", "energy_above_hull_meV_per_atom": 66, "magnetic_order": "none"}, "notes_on_the_results": {"notes": ["The bands are r²SCAN's, corrected by a fit to HSE06's own levels at 50 k-points. Near the edges the fit misses a point that is left out of it by about 8 meV, on average.", "The bands have a gap of 2.66 eV, against a gap of 1.73 eV in r²SCAN with spin–orbit coupling.", "Within 0.3 eV of their bottom, the conduction bands have minima at the zone-boundary point k = (1, 0, 0) (one valley) and at the zone-boundary point k = (1, 0, 0) (one valley, 0.17 eV higher). Here k is in the reciprocal axes of the conventional cell. Valleys with a barrier of under 15 meV between them count as one.", "The highest power factor is sought among the dopings of 10¹⁷ to 10²¹ per cm³ that give the coefficient the carriers' own sign, and leave the Fermi level within 0.5 eV of the gap. At 900 K it is still rising at one of those limits."]}, "run_times": {"this_property": ["r²SCAN+SOC single point with band energies, 7 runs (22 atoms, 36 k-points): from 14 s (bands at 13 k-points) to 40 s (bands at 81 k-points) on 16 vCPUs (AMD EPYC), summing to 2.7 min.", "Gaussian-process model of a hybrid's correction to the bands, 4 runs: 2 to 3 s each on 4 vCPUs (AMD EPYC), summing to 9 s.", "HSE06+SOC single point with band energies, 7 runs (22 atoms, 3×3×3 k-mesh, bands at 6 k-points, light settings): 68 to 85 s each on 32 vCPUs (AMD EPYC), summing to 9.0 min.", "BoltzTraP2, band interpolation and Boltzmann transport (22 atoms, 16 bands, 192 irreducible k-points): 5 s on 4 vCPUs (AMD EPYC).", "BoltzTraP2, band interpolation and search for valleys (22 atoms, 16 bands, 192 irreducible k-points): 2 s on 4 vCPUs (AMD EPYC).", "Together these used 5.5 vCPU-hours."]}}